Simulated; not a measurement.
{"formula": "YbMn(PO4)2", "space_group": "P-1", "property": "relaxed structure and formation energy", "method": {"name": "r²SCAN+U (U = 1.7 eV on Mn)", "program": "dft", "known_error": "On oxides and halides with a U in our tests, it missed measured formation enthalpies by 0.03 eV per atom and volumes by 1% on average."}, "notes": ["The values with spin–orbit coupling rest on a further run, with no atom moved and the spins started along c. All the others leave it out.", "The hull is built from a list of measured and predicted phases of these elements, in the same method. Most of those were relaxed by a learned potential and then loosely by DFT, which in a few left the potential's cell as it was.", "The energies of the metals with a U, and of O₂, F₂ and Cl₂, each have a shift that is fitted to measured formation enthalpies.", "A label such as O1 counts that element's sites, in the structure's order.", "Through its 6 O, Yb shares edges with 2 Mn, and corners with 6 P. Through its 6 O, Mn shares edges with 2 Yb, and corners with 6 P. Through its 4 O, P shares corners with 3 Yb and 3 Mn.", "The formation energy is relative to fcc Yb, Mn's fitted energy, black P (measured enthalpies usually start from red P or else from white P, which lies higher) and O₂'s fitted energy.", "Our list of phases has no other structure of this formula, so none was compared.", "r²SCAN binds trivalent Yb too weakly, by about 0.6 eV for each Yb atom beyond its usual error, and divalent YbCl₂ by 0.4, in our tests against measurement. It also puts Yb's filled 4f levels too high, which narrows the gap of a compound of divalent Yb or closes it.", "Its gap is called direct or indirect in the zone of the magnetic cell, which is twice as large as the crystal's primitive cell and folds its bands.", "Beside the open 4f shell of trivalent Ce, Eu or Yb, the gap in r²SCAN+U usually opens at the 4f levels, and was 4 to 8 times too narrow in our tests on five oxides.", "r²SCAN+U can choose the wrong magnetic order, or give one to a crystal that really has none.", "With a U, an order of the d orbitals can distort a crystal far more than it really does."], "caution": "Some of these results are doubtful; see the notes after them.", "values": {"formation_energy_eV_per_atom": -2.713, "energy_above_hull_meV_per_atom": 46, "band_gap_eV": 0.53, "gap_is_direct": false, "least_direct_gap_eV": 0.58, "density_g_per_cm3": 4.88, "volume_Å3_per_atom": 11.85, "magnetic_order": "antiferromagnetic", "kind_of_order_is_decided_in_this_method": true, "net_moment_μB_per_formula_unit": 0.0, "formation_energy_with_spin_orbit_eV_per_atom": -2.723, "band_gap_with_spin_orbit_eV": 0.57, "dimensions_of_bonding": 3, "is_polar": false, "nearest_neighbours_Å": {"P–O": 1.52, "Mn–O": 1.87, "Yb–O": 2.19}, "neighbours": {"Yb": "6 O (2 at 2.19, 2 at 2.27 and 2 at 2.33 Å) [YbO₆ octahedron, angles 74 to 106°]", "Mn": "6 O (2 at 1.87, 2 at 2.00 and 2 at 2.26 Å) [MnO₆ octahedron, uneven bonds, angles 81 to 99°]", "P": "4 O (2 at 1.52, 1 at 1.54 and 1 at 1.57 Å)", "O1": "1 P at 1.52 Å and 1 Mn at 1.87 Å (P–O–Mn 137°)", "O2": "1 P at 1.54 Å, 1 Mn at 2.26 Å and 1 Yb at 2.27 Å", "O3": "1 P at 1.52 Å and 1 Yb at 2.19 Å", "O4": "1 P at 1.57 Å, 1 Mn at 2.00 Å (P–O–Mn 130°) and 1 Yb at 2.33 Å"}, "shortest_distances_of_other_pairs_Å": {"Yb–Mn": 3.43}, "lowest_mixture_of_other_formulas": [{"formula": "MnPO4", "space_group": "P2_1/c", "share_of_atoms": 0.5, "formation_energy_eV_per_atom": -2.34, "structure_is_by_analogy": true}, {"formula": "YbPO4", "space_group": "I4_1/amd", "share_of_atoms": 0.5, "formation_energy_eV_per_atom": -3.178, "structure_is_from": "the Materials Project"}], "energy_above_that_mixture_meV_per_atom": 46}, "structure": {"cell": {"a": 4.668, "b": 4.799, "c": 6.854, "alpha": 86.21, "beta": 88.85, "gamma": 68.21}, "sites": [["Yb", "1a", 0, 0, 0], ["Mn", "1b", 0, 0, 0.5], ["P", "2i", 0.3612, 0.3521, 0.2638], ["O", "2i", 0.236, 0.2353, 0.4452], ["O", "2i", 0.2452, 0.6979, 0.2617], ["O", "2i", 0.2754, 0.2638, 0.0708], ["O", "2i", 0.277, 0.7866, 0.7251]], "relaxed_in": "r²SCAN+U (U = 1.7 eV on Mn)", "before_relaxation": {"source": "a calculated one from the Alexandria database", "space_group": "C2/m", "cell": {"a": 7.89, "b": 5.201, "c": 6.93, "beta": 91.91}, "sites": [["Yb", "2a", 0, 0, 0], ["Mn", "2c", 0, 0, 0.5], ["P", "4i", 0.3604, 0, 0.7217], ["O", "4i", 0.2357, 0, 0.5465], ["O", "4i", 0.2877, 0, 0.9209], ["O", "8j", 0.0242, 0.253, 0.2932]]}}, "notes_on_the_results": {"notes": ["DFT reaches this structure both by itself and after a learned potential has taken the relaxation's first steps. No distortion of lower symmetry was looked for, except any that an order of spins or orbitals brings, so the crystal may be unstable against one.", "The crystal's relaxation began in space group C2/m with 12 atoms in the primitive cell, and didn't keep that symmetry.", "Occupations of the d shells' natural orbitals, out of 1 for each spin, with U = 1.7 eV on Mn: Mn, majority 1.00, 0.99 × 2, 0.98, 0.41 and minority 0.24, 0.13, 0.09, 0.07, 0.04.", "The electrons with a U may settle in several states, and this is the lowest that a search found in this cell. The orbitals with a U have less symmetry than the starting structure, and the atoms were free to follow."]}, "run_times": {"relaxation_and_ground_state": ["The learned potential PET-OMat, first guess at the structure, which DFT may not use (12 atoms): 10 s on 4 vCPUs (AMD EPYC).", "r²SCAN+U single point, 6 runs (12 atoms, spin-polarised): from 34 s (60 k-points) to 2.2 min (75 k-points) on 4 vCPUs (AMD EPYC), summing to 6.8 min.", "r²SCAN+U single point, 41 runs (spin-polarised): from 19 s (24 atoms, 24 k-points, light settings) to 17 min (24 atoms, 144 k-points) on 16 vCPUs, summing to 1.8 h.", "r²SCAN+U single point, 2 runs (24 atoms, 384 k-points, spin-polarised): 8.3 to 21 min each on 32 vCPUs (Intel Xeon).", "r²SCAN+U search for the lowest filling of the orbitals, 4 runs (spin-polarised, light settings): from 29 s (24 atoms, 12 k-points) to 82 s (12 atoms, 18 k-points) on 4 vCPUs (AMD EPYC), summing to 3.9 min.", "r²SCAN+U relaxation, 9 runs (spin-polarised): from 70 s (12 atoms, 147 k-points, 4 steps) to 16 min (24 atoms, 72 k-points, 18 steps) on 16 vCPUs, summing to 33 min.", "r²SCAN+U relaxation, 8 runs (spin-polarised): from 2.4 min (12 atoms, 294 k-points, 2 steps) to 30 min (24 atoms, 144 k-points, 15 steps) on 32 vCPUs, summing to 79 min.", "r²SCAN+U relaxation, with its SCF unconverged, 6 runs (spin-polarised): from 76 s (12 atoms, 144 k-points) to 3.9 min (24 atoms, 72 k-points) on 16 vCPUs, summing to 15 min.", "r²SCAN+U single point, with its SCF unconverged (24 atoms, 384 k-points, spin-polarised): 21 min on 16 vCPUs (Intel Xeon).", "r²SCAN+U single point with band energies, 3 runs (24 atoms, spin-polarised): from 72 s (48 k-points, bands at 14 k-points) to 6.2 min (384 k-points, bands at 235 k-points) on 16 vCPUs (Intel Xeon), summing to 14 min.", "r²SCAN+U+SOC single point with band energies (24 atoms, 48 k-points, bands at 14 k-points): 24 min on 16 vCPUs (Intel Xeon).", "Together these used 115 vCPU-hours."]}}